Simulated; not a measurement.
{"formula": "Ag5BiF8", "space_group": "I-4m2", "property": "Seebeck coefficient against doping and temperature", "of": {"carriers": "holes"}, "method": {"name": "Boltzmann equation at a constant relaxation time, on r²SCAN's bands with spin–orbit coupling", "program": "The DFT code and BoltzTraP2 26.3.1", "known_error": "In our only tests with gaps over 1 eV in r²SCAN, on three oxides and TiCoSb, whose gaps reach 2.2 eV, it fell short of all 14 measured coefficients, typically by a third."}, "notes": ["BoltzTraP2 interpolated the bands from 62 k-points that symmetry leaves distinct, and misses further points near the edges by about 1 meV.", "Each mass is that of one parabolic band with as many holes and the same conductivity or Seebeck coefficient.", "The values without an axis are for grains of all orientations side by side.", "While one sign of carrier conducts, the coefficient depends on how the relaxation time changes with energy, and not on its length. The second set of values has scattering in proportion to the density of states, which in doped crystals missed measurements by more, nearly always falling short, and sometimes had the wrong sign.", "Doping only moves the Fermi level in the static crystal's bands, which is crude at 10²¹ per cm³. Phonon drag and polarons are left out, and whether the crystal can be so doped or so heated isn't calculated.", "The remaining notes are on the crystal's structure and ground state.", "r²SCAN puts Cu's and Ag's filled d levels too high, so such a compound's gap is typically 1 to 2 eV too narrow, and can close."], "caution": "Some of these results are doubtful; see the notes after them.", "structure": {"cell": {"a": 7.478, "c": 7.419}, "sites": [["Ag", "2a", 0, 0, 0], ["Ag", "8i", 0.249, 0, 0.328], ["Bi", "2c", 0, 0.5, 0.25], ["F", "8i", 0.2051, 0, 0.6539], ["F", "8i", 0.3168, 0, 0.0143]], "relaxed_in": "r²SCAN", "starting_structure": "a calculated one from the Alexandria database"}, "values": {"net_doping_per_cm3": [1e+18, 1e+19, 1e+20, 1e+21], "seebeck_coefficient_microvolt_per_K": {"300 K": [787, 588, 390, 192], "600 K": [822, 624, 425, 223], "900 K": [841, 644, 446, 245]}, "seebeck_coefficient_with_scattering_by_density_of_states_microvolt_per_K": {"300 K": [768, 570, 374, 194], "600 K": [840, 642, 444, 246], "900 K": [842, 656, 457, 256]}, "seebeck_coefficient_by_axis_microvolt_per_K": {"a": {"300 K": [793, 594, 396, 198], "600 K": [821, 622, 424, 220], "900 K": [830, 634, 435, 233]}, "c": {"300 K": [778, 580, 382, 185], "600 K": [824, 626, 427, 227], "900 K": [856, 659, 460, 262]}}, "conductivity_over_relaxation_time_1e18_per_ohm_m_s": {"300 K": [0.0032, 0.032, 0.32, 3.2], "600 K": [0.0029, 0.029, 0.29, 2.8], "900 K": [0.0025, 0.025, 0.25, 2.4]}, "conductivity_over_relaxation_time_by_axis_1e18_per_ohm_m_s": {"a": {"300 K": [0.0029, 0.029, 0.29, 2.9], "600 K": [0.0026, 0.026, 0.26, 2.5], "900 K": [0.0022, 0.022, 0.22, 2.1]}, "c": {"300 K": [0.004, 0.04, 0.4, 3.9], "600 K": [0.0034, 0.034, 0.34, 3.3], "900 K": [0.0031, 0.031, 0.31, 3.0]}}, "undoped_seebeck_coefficient_microvolt_per_K": {"900 K": -814}, "undoped_seebeck_coefficient_with_scattering_by_density_of_states_microvolt_per_K": {"900 K": -1016}, "undoped_seebeck_coefficient_by_axis_microvolt_per_K": {"a": {"900 K": -874}, "c": {"900 K": -609}}, "undoped_conductivity_over_relaxation_time_1e18_per_ohm_m_s": {"900 K": 0.00024}, "undoped_conductivity_over_relaxation_time_by_axis_1e18_per_ohm_m_s": {"a": {"900 K": 0.00028}, "c": {"900 K": 0.00016}}, "undoped_carriers_of_each_sign_per_cm3": {"900 K": 1.1e+16}, "fermi_level_below_the_valence_band_top_eV": {"300 K": [-0.18, -0.12, -0.06, 0.01], "600 K": [-0.4, -0.28, -0.16, -0.03], "900 K": [-0.63, -0.45, -0.27, -0.08]}, "conductivity_mass_in_electron_masses": {"300 K": [8.7, 8.7, 8.7, 8.7], "600 K": [9.8, 9.8, 9.8, 10], "900 K": [11, 11, 11, 12]}, "seebeck_mass_in_electron_masses": {"300 K": [9.7, 9.7, 9.6, 9.0], "600 K": [6.4, 6.4, 6.3, 5.8], "900 K": [5.0, 5.0, 4.9, 4.7]}, "highest_power_factor_over_relaxation_time_1e10_W_per_m_K2_s": {"300 K": 12, "600 K": 14, "900 K": 14}, "doping_at_that_power_factor_per_cm3": {"300 K": 1e+21, "600 K": 1e+21, "900 K": 1e+21}, "seebeck_coefficient_at_that_power_factor_microvolt_per_K": {"300 K": 192, "600 K": 223, "900 K": 245}, "gap_of_these_bands_eV": 1.79}, "ground_state": {"method": "r²SCAN", "program": "dft", "energy_above_hull_meV_per_atom": 7, "magnetic_order": "none"}, "notes_on_the_results": {"notes": ["The holes are so heavy that they may hop rather than move in bands, which the calculation assumes.", "The bands have a gap of 1.79 eV, against a gap of 1.84 eV without spin–orbit coupling.", "Within 0.3 eV of their top, the valence bands have maxima at the zone-boundary point k = (1, 0, 0) (one valley), at the zone-boundary point k = (0.5, 0.5, 0.5) (one valley, in one spin–orbit branch, 0.23 eV lower), at the zone-boundary point k = (0.5, 0, 0.5) (one valley, in one spin–orbit branch, 0.24 eV lower) and at the zone-boundary point k = (1, 0, 0) (one valley, 0.26 eV lower). Here k is in the reciprocal axes of the conventional cell. Valleys with a barrier of under 15 meV between them count as one. Where the coupling parts the spins, a valley that is named for a point may lie beside it.", "At 900 K and light doping, the undoped crystal's own electrons and holes shrink the second set's values, which then hang on the gap.", "The undoped values hang on the gap, and the coefficient above all on the assumption that electrons and holes have the same relaxation time. At 900 K they hold only for a perfect crystal, since a real one's defects can outnumber so few carriers. At 900 K the coefficient can be tens of μV/K off, since the sums count no state over 18 kT from the Fermi level. At 300 and 600 K the gap is too wide for the sums to give them.", "The highest power factor is sought among the dopings of 10¹⁷ to 10²¹ per cm³ that give the coefficient the carriers' own sign, and leave the Fermi level within 0.5 eV of the gap. At 300, 600 and 900 K it is still rising at one of those limits.", "The remaining notes are on the crystal's structure and ground state.", "Another structure of this formula, one built by analogy with a form of TlAg₅F₈, in space group I-4, lies 6 meV per atom below the crystal."]}, "run_times": {"this_property": ["r²SCAN+SOC single point with band energies, 2 runs (14 atoms, 45 k-points): 15 s (bands at 27 k-points) and 41 s (bands at 75 k-points) on 16 vCPUs.", "BoltzTraP2, band interpolation and Boltzmann transport (14 atoms, 30 bands, 62 irreducible k-points): 10 s on 4 vCPUs (Intel Xeon).", "BoltzTraP2, band interpolation and search for valleys (14 atoms, 30 bands, 62 irreducible k-points): 2 s on 4 vCPUs (Intel Xeon).", "Together these used 16 vCPU-minutes."]}}